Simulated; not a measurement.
{"formula": "Na3ErV2O8", "space_group": "P2_1/c", "property": "effective masses", "method": {"name": "r²SCAN without spin–orbit coupling or phonons, as the bare bands' conductivity masses, averaged over each edge's carriers at 300 K", "program": "Our DFT code and BoltzTraP2 26.3.1"}, "notes": ["A carrier's mass is the harmonic mean over directions.", "The distance to the next band is the least at one k-point, among the states within 0.1 eV of the edge.", "Real 4f levels, which are left out, can lie within the gap, and then take the place of a band edge.", "Coordinates of k are in the reciprocal axes of the conventional cell.", "The remaining notes are on the crystal's structure and ground state.", "Er is calculated as trivalent, with its 4f electrons held in the core, so their moment and levels are left out. Its PAW file is pslibrary's, regenerated with an added f projector that was set by agreement with VASP.", "The gap in r²SCAN is usually too narrow, but the 4f levels that are left out, above all Pr's and Tb's, can really lie inside a wide gap, and make the real one narrower still."], "caution": "Some of these results are doubtful; see the notes after them.", "values": {"electron_mass_mₑ": 2.6, "electron_masses_by_direction_mₑ": {"along a": 2.1, "along b": 2.2, "normal to the ab plane": 4.2}, "electron_density_of_states_mass_mₑ": 2.4, "effective_density_of_conduction_states_at_300_K_per_cm3": 9.5e+19, "conduction_bottom_at": "Γ", "distance_to_the_next_conduction_band_eV": 0.03, "hole_mass_mₑ": 7.8, "hole_masses_by_direction_mₑ": {"at 8° from a": 4.1, "along b": 14, "at 8° from the normal to the ab plane": 16}, "hole_density_of_states_mass_mₑ": 8.6, "effective_density_of_valence_states_at_300_K_per_cm3": 6.3e+20, "valence_top_at": "zone-boundary point k = (0.5, 0, 0)", "distance_to_the_next_valence_band_eV": 0.0}, "structure": {"cell": {"a": 5.466, "b": 9.702, "c": 8.77, "beta": 125.48}, "sites": [["Na", "2a", 0, 0, 0], ["Na", "4e", 0.3013, 0.1416, 0.793], ["Er", "2d", 0.5, 0, 0.5], ["V", "4e", 0.2063, 0.6824, 0.2227], ["O", "4e", 0.1373, 0.1309, 0.4705], ["O", "4e", 0.1957, 0.6418, 0.758], ["O", "4e", 0.2658, 0.5986, 0.4064], ["O", "4e", 0.4897, 0.6379, 0.199]], "relaxed_in": "r²SCAN", "starting_structure": "a calculated one from the Materials Project"}, "ground_state": {"method": "r²SCAN", "program": "our DFT code", "energy_above_hull_meV_per_atom": 0, "magnetic_order_without_4f_moments": "none"}, "notes_on_the_results": {"on_the_method": {"known_error": "We have no test on bands as narrow as its holes', whose masses depend strongly on the functional, and whose real carriers often hop as small polarons."}}, "run_times": {"this_property": ["Our DFT code, r²SCAN single point with band energies, 5 runs (28 atoms, 36 k-points): from 20 s (bands at 52 k-points) to 37 s (bands at 320 k-points) on 16 vCPUs (AMD EPYC), summing to 2.2 min.", "BoltzTraP2, band interpolation and Boltzmann transport (28 atoms, 18 bands, 413 irreducible k-points): 7 s on 4 vCPUs (Intel Xeon).", "Together these used 36 vCPU-minutes."]}}